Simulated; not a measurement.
{"subject": "A step of wet etching: the Ge–Ge bond of GeH₃–GeH₃, attacked in water by H₂O₂ with NH₃, as an oxidant, with 3 further water molecules", "context": "The cluster is a free molecule that stands for one site of germanium, with no lattice to hold it. The etchant is met in the SC-1 clean. Clusters and etchants are crossed systematically, so this needn't be a workable etch, and one step's rate isn't a film's etch rate.", "cluster_smiles": "[GeH3:1][GeH3:2]", "etchant_smiles": "[OH:3][OH:4].N", "numbered_atoms": "1 is the centre, 2 leaves it, and 3 or an atom like it attacks, and parts from 4. Protons on N, O, S and halogens are free to move, so the names are of the starting forms.", "total_charge": 0, "method": {"search": "A learned potential (OrbMol-v2), with a correction for the solvent that we fitted to DFT, searched at random for the complexes, intermediates and saddles, with protons passing directly or by way of the other molecules. It kept only paths on which the named etchant breaks the named bond, though a water may bind the centre too, and which leave the cluster's other bonds whole. So an attack by another of the molecules, on another bond or on a capping group may be faster. Most of that search ran on a quicker network that we taught to copy the potential, which then refined the lowest. A further search sought only a 1,2-shift, in which the oxidant's O binds one end of the bond, and the other end moves on to it as the oxidant splits. All structures are closed shells, so no path by way of radicals, or of the solid's own electrons and holes, was searched.", "structures_and_vibrations": "B3LYP-D4 in PySCF, in a C-PCM continuum of water with SMD's radii (but at least 2 Å for metals), then converged the lowest candidates, followed each saddle downhill to both its ends by relaxations in short steps, and gave the vibrations, by differences of its forces. Its basis is def2-SVP on H to F, and def2-TZVP on heavier atoms without the main groups' f functions, with diffuse functions on N, chalcogens and halogens. Every structure, vibration and energy here is from DFT or beyond. ", "energies": "Final energies are single points by PySCF, in the def2-TZVPD basis with density fitting, in SMD's continuum of water at 25 °C, with SMD18's radii for Br and I and at least 2 Å for each metal. Elements past Kr have def2's scalar-relativistic core potentials, and there is no other relativity, no spin–orbit coupling and no counterpoise correction. The second continuum is C-PCM, with 1.2 times the van der Waals radii (1.32 Å for H, and at least 2.4 Å for metals) and no surface tensions. The values in a vacuum are on the same structures. There most ions with two or more negative charges don't bind their last electrons, which only the basis holds in. CCSD(T) is a composite estimate of its basis limit in a vacuum, with ωB97M-V's solvation energy added: Hartree–Fock in quadruple zeta, MP2's correlation extrapolated from triple and quadruple zeta (both by PySCF), and Psi4's DLPNO-CCSD(T) less its local MP2 in triple zeta, with its normal cut-offs, but for a tight one on pairs and looser ones on triples. The bases are jun-cc-pV(n+d)Z for H, B to F and Al to Cl, cc-pwCVnZ for the d block, and aug-cc-pwCVnZ less its highest diffuse shell for the heavier p block, with core potentials from Cu on. The d block's outer cores and the heavier p block's d shells are correlated, and other cores are frozen. On 14 small reactions of ours, the local approximation was 0.014 eV (0.6% of their mean size) from canonical CCSD(T) on average, and at most 0.04 eV (3%), and bound every complex a little too weakly.", "charges_and_bond_orders": "Charges, Wiberg's bond orders (both in intrinsic atomic orbitals) and frontier levels are ωB97M-V's in SMD. Atoms are numbered by their lines in that point's own structure, and angles are in degrees.", "free_energies": "A free energy adds to each method's energy the zero-point and thermal terms of a rigid rotor and harmonic oscillator, with Grimme's free-rotor entropy for soft modes, at 1 mol/L. Each state is the lowest arrangement that was found for it, with no symmetry number or entropy of conformers, so values are for one bond. Changes of conformer and of hydrogen bonds, the moves of protons away from an intermediate's centre or within the reactants' and products' complexes, and a metal's uptake of water are all taken to be fast.", "barriers_and_rates": "The barrier is the largest rise in free energy along the path, from the separate reactants, their complex, or any intermediate that is reached before that rise's top. B3LYP-D4, with estimated thermal terms, judges which minima off the path are so reached. But where such a minimum seemed deep enough to raise the barrier, and its way in lay within about 30 kJ/mol of that top, ωB97M-V at 25 °C settles it for all methods. Every method's barrier is along the path that is lowest by ωB97M-V, which needn't be its own lowest. Rates are Eyring's, with no tunnelling or recrossing. The continuum is that of pure water at 25 °C at every temperature, which is a rough stand-in for a hot or concentrated bath, and its own entropy is counted in the energy. Bringing molecules together costs a gas's entropy here, so a barrier from the separate reactants probably grows too fast with temperature, by roughly 15 kJ/mol in 100 K, and these rates give no reliable activation energy."}, "known_errors": "These calculations missed their check against measurements, in every method. On 31 measured rates of molecules in water, ωB97M-V's barriers are 13 kJ/mol (17%) off on average, which is over a hundredfold in rate. It orders 49 of 53 clearly different pairs of molecules' rates rightly, but its differences are about as far off as the measured ones are large. Against 19 etch rates of Si, Ge and their compounds, each taken as one site's barrier, it's 27 kJ/mol (30%) off, and orders only 16 of 21 clear pairs rightly, so it doesn't predict selectivities. Its 22 activation energies are 30 kJ/mol (51%) too low on average. No molecule tested an oxidation, fluoride's attack on Si, or any bond of Si or Ge but Si–O, and nothing tested HfO₂, ZrO₂, a low-k film or any III–V compound but AlN. For bonds of Ge, ωB97M-V rightly makes SiGe slower than Si in TMAH, but with a barrier 40 kJ/mol (46%) too high. That of Ge in H₂O₂ is 57 (83%) too high, which wrongly makes it slower than Si there, though it really etches far faster. In our oxidations by peroxides, ωB97M-V is on average 14 kJ/mol (about 12% of the barrier) above CCSD(T) at 100 highest saddles whose O–O is over 1.7 Å, by up to 49, but on average level with it at 292 shorter ones. So a barrier with a long O–O is probably too high, and its choice between two mechanisms with unlike O–O lengths is unreliable. The products' complex is the lowest oxidised form that was found, which may lie further steps beyond the last saddle. In our own tests, three new searches in place of the one, with an earlier and less thorough way of following them up, moved 102 barriers by 4 kJ/mol (6%) on average, 13 of them by over 10, and by at most 26. Converging and vibrating the structures again in a triple-zeta basis on every atom moved 21 smaller cases' barriers by 1.2 kJ/mol (1.4%) on average, and by at most 4. The forces leave out the grid's response. Adding it, on a finer grid, moved 34 structures' free energies by 0.3 kJ/mol on average (0.4% of a typical barrier), and by at most 3.", "separate_reactants": {"about": "The zero of every level is the cluster alone at 1 mol/L, and the etchant together with its waters at 1 mol/L, each in the continuum. That leaves out the coming together of NH₃ and H₂O₂ from a dilute bath, whose free energy is +3 kJ/mol by ωB97M-V at 1 mol/L, from three waters round each.", "cluster": {"centre": "Ge1", "centre's_charge": 0.27, "centre's_neighbours": [{"atoms": "Ge1–Ge2", "group": "GeH₃, which leaves", "length_ang": 2.433, "bond_order": 1.0, "charge": 0.27}, {"atoms": "Ge1–H3", "group": "H", "length_ang": 1.543, "bond_order": 0.97, "charge": -0.09, "angle_from_the_leaving_atom": 111}, {"atoms": "Ge1–H4", "group": "H", "length_ang": 1.543, "bond_order": 0.97, "charge": -0.09, "angle_from_the_leaving_atom": 111}, {"atoms": "Ge1–H5", "group": "H", "length_ang": 1.543, "bond_order": 0.97, "charge": -0.09, "angle_from_the_leaving_atom": 111}], "highest_filled_eV": -9.832, "lowest_empty_eV": 1.434}, "etchant_with_its_waters": {"molecules": "H₂O₂ + NH₃ + 3 H₂O", "highest_filled_eV": -10.094}}, "mechanism": "oxidation in one step", "lowest_path_found": [{"point": "the reactants' complex", "molecules": "Ge₂H₆ + H₂O₂ + NH₃ + 3 H₂O", "free_energy_at_25_C_kJ_per_mol": {"ωB97M-V": 26.2, "PBE0-D3(BJ)": 24.6, "r²SCAN-D4": 26.8, "LC-ωPBE-D3(BJ)": 24.9, "ωB97M-V in C-PCM": 40.2}, "energy_without_thermal_terms_by_ωB97M-V_kJ_per_mol": -24.7, "centre": "Ge1", "centre's_charge": 0.27, "centre's_neighbours": [{"atoms": "Ge1–Ge2", "group": "GeH₃, which leaves", "length_ang": 2.433, "bond_order": 1.0, "charge": 0.26}, {"atoms": "Ge1–H9", "group": "H", "length_ang": 1.543, "bond_order": 0.96, "charge": -0.09, "angle_from_the_leaving_atom": 111}, {"atoms": "Ge1–H10", "group": "H", "length_ang": 1.544, "bond_order": 0.97, "charge": -0.08, "angle_from_the_leaving_atom": 110}, {"atoms": "Ge1–H11", "group": "H", "length_ang": 1.54, "bond_order": 0.97, "charge": -0.09, "angle_from_the_leaving_atom": 111}]}, {"point": "saddle 1", "what": "Between the two ends of its descents, Ge1–O4 forms, Ge2–O4 forms, Ge1–Ge2 breaks and O3–O4 breaks.", "unstable_mode_per_cm": "521i", "that_mode_mostly_changes": ["O3–O4", "Ge1–O4", "Ge2–O4"], "free_energy_at_25_C_kJ_per_mol": {"ωB97M-V": 147.1, "PBE0-D3(BJ)": 133.5, "r²SCAN-D4": 103.9, "LC-ωPBE-D3(BJ)": 171.8, "ωB97M-V in C-PCM": 147.0}, "energy_without_thermal_terms_by_ωB97M-V_kJ_per_mol": 92.1, "centre": "Ge1", "centre's_charge": 0.35, "centre's_neighbours": [{"atoms": "Ge1–Ge2", "group": "GeH₃(O), which leaves", "length_ang": 2.574, "bond_order": 0.72, "charge": 0.37}, {"atoms": "Ge1–O4", "group": "O(Ge)(O)", "length_ang": 2.27, "bond_order": 0.29, "charge": -0.57, "hydrogen_bonds_accepted": 1, "angle_from_the_leaving_atom": 54}, {"atoms": "Ge1–H9", "group": "H", "length_ang": 1.544, "bond_order": 0.96, "charge": -0.1, "angle_from_the_leaving_atom": 117}, {"atoms": "Ge1–H10", "group": "H", "length_ang": 1.569, "bond_order": 0.89, "charge": -0.15, "angle_from_the_leaving_atom": 97}, {"atoms": "Ge1–H11", "group": "H", "length_ang": 1.545, "bond_order": 0.96, "charge": -0.11, "angle_from_the_leaving_atom": 121}], "other_changing_bonds": [{"atoms": "Ge2–O4", "length_ang": 2.213, "bond_order": 0.31}, {"atoms": "O3–O4", "length_ang": 1.7, "bond_order": 0.71}]}, {"point": "the products' complex", "molecules": "Ge₂H₆O + NH₃ + 4 H₂O", "free_energy_at_25_C_kJ_per_mol": {"ωB97M-V": -321.9, "PBE0-D3(BJ)": -305.6, "r²SCAN-D4": -313.0, "LC-ωPBE-D3(BJ)": -318.2, "ωB97M-V in C-PCM": -309.4}, "energy_without_thermal_terms_by_ωB97M-V_kJ_per_mol": -375.2, "centre": "Ge1", "centre's_charge": 0.81, "centre's_neighbours": [{"atoms": "Ge1–Ge2", "group": "GeH₃(O), which leaves", "length_ang": 3.247, "bond_order": 0, "charge": 0.81}, {"atoms": "Ge1–O4", "group": "O(Ge)", "length_ang": 1.827, "bond_order": 0.72, "charge": -0.9, "hydrogen_bonds_accepted": 2}, {"atoms": "Ge1–H9", "group": "H", "length_ang": 1.536, "bond_order": 0.94, "charge": -0.1}, {"atoms": "Ge1–H10", "group": "H", "length_ang": 1.538, "bond_order": 0.94, "charge": -0.1}, {"atoms": "Ge1–H11", "group": "H", "length_ang": 1.533, "bond_order": 0.95, "charge": -0.1}], "imaginary_modes_counted_as_real_per_cm": ["19i"]}], "barrier": {"at_25_C_kJ_per_mol": {"ωB97M-V": 147.1, "PBE0-D3(BJ)": 133.5, "r²SCAN-D4": 103.9, "LC-ωPBE-D3(BJ)": 171.8, "ωB97M-V in C-PCM": 147.0}, "range_over_the_methods_kJ_per_mol": 67.9, "that_range_as_percent_of_ωB97M-V's_barrier": 46, "by_ωB97M-V_it_runs": "from the separate reactants to saddle 1", "its_parts_by_ωB97M-V_kJ_per_mol": {"energy_in_a_vacuum": 88.6, "the_continuum": 3.5, "zero_point_energy": 4.1, "thermal_enthalpy": 0.5, "minus_T_times_entropy": 50.3}, "the_same_rise_by_the_structures'_B3LYP-D4_kJ_per_mol": 132.1}, "rates": [{"celsius": 25, "barrier_by_ωB97M-V_kJ_per_mol": 147.1, "log10_of_the_rate_per_second_with_1_mol_per_L_of_etchant_with_its_parts_together": {"ωB97M-V": -13.0, "PBE0-D3(BJ)": -10.6, "r²SCAN-D4": -5.4, "LC-ωPBE-D3(BJ)": -17.3, "ωB97M-V in C-PCM": -13.0}}, {"celsius": 80, "barrier_by_ωB97M-V_kJ_per_mol": 156.6, "log10_of_the_rate_per_second_with_1_mol_per_L_of_etchant_with_its_parts_together": {"ωB97M-V": -10.3, "PBE0-D3(BJ)": -8.3, "r²SCAN-D4": -3.9, "LC-ωPBE-D3(BJ)": -14.0, "ωB97M-V in C-PCM": -10.3}}], "other_minima": [{"point": "intermediate 1", "what": "an intermediate with the bond broken and a new group on the centre", "molecules": "GeH₄O₂ + GeH₃⁻ + NH₄⁺ + 3 H₂O", "free_energy_at_25_C_kJ_per_mol": {"ωB97M-V": 118.9, "PBE0-D3(BJ)": 122.2, "r²SCAN-D4": 114.5, "LC-ωPBE-D3(BJ)": 135.0, "ωB97M-V in C-PCM": 125.7}, "energy_without_thermal_terms_by_ωB97M-V_kJ_per_mol": 72.1, "centre": "Ge1", "centre's_charge": 0.82, "centre's_neighbours": [{"atoms": "Ge1–Ge2", "group": "GeH₃, which leaves", "length_ang": 4.642, "bond_order": 0, "charge": -0.39}, {"atoms": "Ge1–O4", "group": "O(O)", "length_ang": 1.865, "bond_order": 0.65, "charge": -0.48, "hydrogen_bonds_accepted": 2, "angle_from_the_leaving_atom": 54}, {"atoms": "Ge1–H9", "group": "H", "length_ang": 1.531, "bond_order": 0.95, "charge": -0.09, "angle_from_the_leaving_atom": 52}, {"atoms": "Ge1–H10", "group": "H", "length_ang": 1.532, "bond_order": 0.95, "charge": -0.09, "angle_from_the_leaving_atom": 123}, {"atoms": "Ge1–H11", "group": "H", "length_ang": 1.532, "bond_order": 0.95, "charge": -0.09, "angle_from_the_leaving_atom": 121}], "imaginary_modes_counted_as_real_per_cm": ["13i"]}], "ways_into_side_wells": [{"from": "the reactants' complex", "to": "intermediate 1", "point": "saddle 2", "what": "Between the two ends of its descents, Ge1–O3 forms and Ge1–Ge2 breaks.", "unstable_mode_per_cm": "100i", "that_mode_mostly_changes": ["Ge1–Ge2"], "free_energy_at_25_C_kJ_per_mol": {"ωB97M-V": 126.7, "PBE0-D3(BJ)": 132.1, "r²SCAN-D4": 129.3, "LC-ωPBE-D3(BJ)": 143.7, "ωB97M-V in C-PCM": 134.7}, "energy_without_thermal_terms_by_ωB97M-V_kJ_per_mol": 78.3, "centre": "Ge1", "centre's_charge": 0.77, "centre's_neighbours": [{"atoms": "Ge1–Ge2", "group": "GeH₃, which leaves", "length_ang": 3.652, "bond_order": 0.07, "charge": -0.42}, {"atoms": "Ge1–O3", "group": "O(O)", "length_ang": 1.876, "bond_order": 0.65, "charge": -0.53, "hydrogen_bonds_accepted": 0, "angle_from_the_leaving_atom": 173}, {"atoms": "Ge1–H9", "group": "H", "length_ang": 1.528, "bond_order": 0.94, "charge": -0.1, "angle_from_the_leaving_atom": 72}, {"atoms": "Ge1–H10", "group": "H", "length_ang": 1.529, "bond_order": 0.94, "charge": -0.1, "angle_from_the_leaving_atom": 71}, {"atoms": "Ge1–H11", "group": "H", "length_ang": 1.531, "bond_order": 0.95, "charge": -0.08, "angle_from_the_leaving_atom": 87}], "other_imaginary_modes_counted_as_real_per_cm": ["45i"]}], "net_reaction": {"about": "That bond's reaction with the neutral reagent, between separate molecules in the continuum with no explicit water, each at 1 mol/L but for water, which is pure. The path's own products may differ from these, as by taking up water. Against eight measured equilibria, ωB97M-V's net reactions are 28 kJ/mol (109%) too favourable for the four in which HF replaces a borate's OH, and 6 (47%) off on average for the rest.", "smiles": "OO + [GeH3][GeH3] >> O + [GeH3][O][GeH3]", "free_energy_at_25_C_kJ_per_mol": {"ωB97M-V": -346.6, "PBE0-D3(BJ)": -330.4, "r²SCAN-D4": -339.3, "LC-ωPBE-D3(BJ)": -344.6, "CCSD(T)": -353.3, "ωB97M-V in C-PCM": -341.0}, "energy_without_thermal_terms_by_ωB97M-V_kJ_per_mol": -359.5}, "other_saddles_or_held_points": {"about": "These are the structures' own B3LYP-D4 energies, with no thermal terms, above the reactants' complex. None is on the paths above.", "list": [{"between": ["the reactants' complex", "the products' complex"], "is_a_saddle": true, "energy_kJ_per_mol": 96.0, "changing_bonds_ang": ["Ge–Ge 2.57", "Ge–O 2.28", "Ge–O 2.20", "O–O 1.70"]}]}, "starts_in_the_search": 15698, "series": ["Ge–GeH₃, with H or GeH₃ on the centre, in which what changes is the number of GeH₃ groups on the centre", "Ge–GeH₃, with H or OH on the centre, in which what changes is the number of OH groups on the centre", "Ge–GeH₃, with H or F on the centre, in which what changes is the number of F groups on the centre", "MH₃–M′H₃, in which what changes is the elements M and M′", "GeH₃–GeH₃ with each etchant"], "structures_ang": {"the separate cluster": ["Ge -0.333 -0.964 0.664", "Ge 0.333 0.964 -0.664", "H 0.904 -1.778 1.098", "H -1.261 -1.890 -0.148", "H -1.086 -0.516 1.933", "H -0.903 1.782 -1.091", "H 1.267 1.886 0.146", "H 1.079 0.516 -1.937"], "the reactants' complex": ["Ge 0.695 -0.746 2.082", "Ge 1.092 1.655 2.077", "O -0.167 0.935 -1.922", "O -0.340 -0.146 -2.861", "N 2.394 0.674 -1.289", "O -2.207 1.064 -0.100", "O -3.039 -1.520 0.079", "O -0.793 -2.276 -1.284", "H 1.279 -1.408 0.816", "H 1.375 -1.392 3.308", "H -0.811 -1.059 2.145", "H 0.333 2.348 0.930", "H 0.622 2.273 3.410", "H 2.597 1.952 1.911", "H 0.831 0.856 -1.657", "H -0.515 -0.934 -2.271", "H 2.980 0.531 -2.114", "H 2.528 -0.138 -0.681", "H 2.775 1.481 -0.790", "H -1.442 1.014 -0.726", "H -1.820 1.371 0.734", "H -3.842 -1.611 -0.456", "H -2.813 -0.554 0.047", "H -1.621 -2.074 -0.777", "H -0.093 -2.296 -0.613"], "saddle 1": ["Ge 2.536 1.593 0.195", "Ge 1.961 -0.520 1.547", "O -1.227 1.126 0.654", "O 0.449 0.846 0.683", "N -0.091 -0.457 -1.686", "O -1.581 -2.688 -0.733", "O -1.844 -1.312 1.613", "O -1.841 1.889 -1.886", "H 2.277 2.953 0.877", "H 4.097 1.429 0.215", "H 2.187 1.686 -1.307", "H 1.351 -0.364 2.958", "H 3.448 -0.956 1.825", "H 1.351 -1.745 0.831", "H -1.262 1.815 1.337", "H 0.226 -0.005 -0.784", "H -0.705 0.221 -2.163", "H 0.713 -0.685 -2.276", "H -0.632 -1.321 -1.461", "H -1.736 -2.249 0.143", "H -2.463 -2.800 -1.120", "H -2.797 1.800 -2.016", "H -1.096 -1.564 2.176", "H -1.693 1.699 -0.924", "H -1.628 -0.390 1.304"], "the products' complex": ["Ge 0.795 1.343 -1.943", "Ge 0.528 3.163 0.732", "O 1.364 -0.544 1.289", "O 0.356 1.594 -0.187", "N -1.265 -2.232 -1.210", "O -0.968 -1.235 2.514", "O -2.075 0.386 0.483", "O 1.408 -2.419 -0.724", "H 2.203 0.730 -1.961", "H 0.753 2.724 -2.619", "H -0.270 0.384 -2.488", "H 0.099 2.802 2.159", "H -0.407 4.186 0.068", "H 2.002 3.592 0.644", "H 1.448 -1.246 0.597", "H 1.039 0.241 0.791", "H -1.615 -1.387 -0.746", "H -1.494 -2.143 -2.203", "H -1.814 -3.018 -0.853", "H -0.072 -1.007 2.149", "H -0.983 -0.853 3.404", "H 1.594 -3.323 -0.429", "H -1.243 0.835 0.212", "H 0.414 -2.402 -0.923", "H -1.798 -0.170 1.244"], "intermediate 1": ["Ge -0.436 1.308 2.804", "Ge -2.369 1.774 -1.391", "O 0.458 1.390 0.247", "O 0.090 0.415 1.254", "N 2.383 -1.173 0.874", "O -1.004 -1.884 0.167", "O 2.468 -0.933 -1.901", "O -0.220 -0.988 -2.327", "H -1.662 2.139 2.415", "H -0.733 0.123 3.729", "H 0.771 2.154 3.221", "H -3.461 2.163 -0.294", "H -3.312 0.758 -2.181", "H -2.662 3.022 -2.342", "H -0.383 1.453 -0.324", "H 1.550 -0.610 1.155", "H 2.260 -2.144 1.178", "H 2.479 -1.136 -0.174", "H 3.225 -0.789 1.315", "H -0.720 -1.046 0.599", "H -1.970 -1.889 0.241", "H 2.859 -1.669 -2.394", "H 1.500 -0.953 -2.123", "H -0.577 -0.081 -2.260", "H -0.533 -1.406 -1.488"], "saddle 2": ["Ge -1.434 -0.015 1.263", "Ge -2.421 2.158 -1.501", "O -0.699 -1.084 2.619", "O 0.748 -1.072 2.481", "N 1.040 1.188 -1.233", "O 2.123 1.152 1.411", "O 1.332 -1.567 -1.867", "O 1.069 -2.969 0.558", "H -0.946 -0.663 -0.032", "H -0.887 1.390 1.517", "H -2.930 -0.182 1.544", "H -2.721 3.731 -1.419", "H -3.012 1.995 -2.983", "H -3.798 1.746 -0.791", "H 0.032 1.476 -1.264", "H 0.911 -1.802 1.824", "H 1.125 0.188 -1.527", "H 1.579 1.785 -1.867", "H 1.412 1.278 -0.261", "H 1.924 1.937 1.945", "H 1.618 0.425 1.838", "H 0.636 -1.894 -2.457", "H 1.222 -2.084 -1.037", "H 0.275 -3.529 0.535", "H 1.804 -3.588 0.702"]}, "run_times": ["search by a learned potential (OrbMol-v2) plus a model of solvation, 3 runs (25 atoms): 283 to 692 s each on 32 vCPUs (AMD EPYC, Intel Xeon).", "convergence of saddles, with the descents to their ends, by B3LYP-D4 in C-PCM water, in PySCF, 8 runs (25 atoms): 693 to 2,359 s each on 8 vCPUs (AMD EPYC, Intel Xeon).", "relaxation of the lowest candidates by B3LYP-D4 in C-PCM water, in PySCF, 3 runs (25 atoms): 347 to 512 s each on 8 vCPUs (AMD EPYC, Intel Xeon).", "vibrations by B3LYP-D4 in C-PCM water, in PySCF, 8 runs (17 to 25 atoms): 131 to 1,423 s each on 16 vCPUs (AMD EPYC, Intel Xeon).", "def2-TZVPD single points in PySCF, in four functionals in SMD water, and in ωB97M-V also in C-PCM and a vacuum, 15 runs (3 to 25 atoms): 18 to 970 s each on 4 vCPUs (AMD EPYC, Intel Xeon).", "search by a learned potential (OrbMol-v2) plus a model of solvation, 3 runs (17 to 25 atoms): 282 to 820 s each on 16 vCPUs (AMD EPYC).", "search by a learned potential (OrbMol-v2) plus a model of solvation, 4 runs (3 to 9 atoms): 10 to 60 s each on 4 vCPUs (AMD EPYC).", "relaxation of the lowest candidates by B3LYP-D4 in C-PCM water, in PySCF, 9 runs (3 to 17 atoms): 17 to 203 s each on 4 vCPUs (AMD EPYC, Intel Xeon).", "vibrations by B3LYP-D4 in C-PCM water, in PySCF, 4 runs (3 to 9 atoms): 7 to 103 s each on 4 vCPUs (AMD EPYC)."]}